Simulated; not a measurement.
{"formula": "KCuZrSe3", "space_group": "Cmcm", "property": "point defect", "of": {"defect": "N on Se's site", "site": ["Se", "8f", 0, 0.3765, 0.5541]}, "method": {"name": "HSE06 supercell at one k-point, with the atoms held where r²SCAN left them after a search in PBEsol, and corrected for its size", "program": "VASP 6.6.1, with our DFT code for the band gap and the permittivities, and pydefect 0.10.1 for the correction"}, "notes": ["Only the nearest neighbours are listed, so longer bonds may be left out.", "A shallow level's depth isn't the hybrid's own, since the model takes its mass and permittivity from the study in r²SCAN.", "The remaining notes are on the crystal's structure and ground state.", "r²SCAN puts Cu's and Ag's filled d levels too high, so such a compound's gap is typically 0.6 to 1.1 eV too narrow, and can close."], "caution": "Some of these results are doubtful; see the notes after them.", "values": {"host_band_gap_eV": 1.01, "stable_charges": [0, -1], "transition_levels": [{"charges": "0/-1", "above_valence_band_eV": 0.0, "below_conduction_band_eV": 1.01, "kind": "shallow acceptor"}]}, "structure": {"cell": {"a": 3.898, "b": 14.682, "c": 10.206}, "sites": [["K", "4c", 0, 0.2519, 0.25], ["Cu", "4c", 0, 0.5328, 0.25], ["Zr", "4a", 0, 0, 0], ["Se", "4c", 0, 0.9328, 0.25], ["Se", "8f", 0, 0.3765, 0.5541]], "relaxed_in": "r²SCAN", "starting_structure": "a calculated one from the Materials Project"}, "ground_state": {"method": "r²SCAN", "program": "our DFT code", "energy_above_hull_meV_per_atom": 0, "magnetic_order": "none"}, "notes_on_the_results": {"notes": ["Charges from +1 to −1 were calculated, in a supercell of 60 atoms whose images lie 10.2 Å apart. There, at one mean-value k-point, away from Γ, VASP relaxed nine defect structures with PBEsol, and then, with r²SCAN, the best at each charge that the defect held. A relaxation stops, often at its first step in the second functional, once it is predicted to gain under 4 meV more in the first or 8 meV in the second, and that gain is counted. One that runs out of steps may have up to 50 meV left. The size correction (after Kumagai and Oba) uses a static permittivity of 8 to 137 by axis, from our DFT code's perturbation theory with r²SCAN. That functional gives this crystal a direct gap of only 0.51 eV, so the permittivity is a rough one, from a coarse k-mesh that avoids the points of high symmetry. Of two sites it is on the one that is lowest at a charge of −1, by 0.51 eV in PBEsol. Its other charges were started only there, and on another site its levels may differ.", "VASP then ran HSE06 on two of the defect's structures and on the perfect cell, with the atoms held. Those are the states that were stable in r²SCAN or might become so, and the hybrid hasn't tested any other charge. The valence-band top is the perfect cell's highest level, moved by r²SCAN's step from its k-point to the true top, and the gap of 1.0 eV is HSE06's by our DFT code.", "As the Fermi level rises through the gap, the defect's charge goes from 0 to −1. (0/−1) is shallow: no deeper state of its hole was found, and a hydrogen-like model with a calculated band mass of 0.44 free-electron masses binds it by under 0.01 eV. No positive state was found to be stable in the gap.", "Counting from the valence-band top, the study from r²SCAN's energies, in the same gap, has (0/−1) shallow, under 0.01 eV from the valence-band top by a hydrogen-like model.", "At a charge of −1, it has 2 Zr at 2.00 Å and 1 Cu at 2.02 Å, where Se had 1 Cu at 2.40 Å, 2 Zr at 2.72 Å and 2 K at 3.37 Å (of which 2 K are now 3.69 Å away), and lies 0.7 Å off the site.", "In HSE06 some of the charge is in a band at a charge of 0, so that state is left out.", "These further numbers aren't settled. A state at a charge of 0 isn't counted, since some of the charge is in a band. If it is counted, then by HSE06's own states, at 0 and −1, (0/−1) lies 0.05 eV inside the valence band. The energy of so spread a hole depends on the cell. At its one k-point, the perfect crystal's highest filled level lies 0.15 eV below the valence-band top, and the hole gains up to 0.09 eV by exchange with itself."], "on_the_method": {"known_error": "Only two deep acceptors' levels were checked, which were 0.06 and 0.13 eV deeper than measured."}}, "run_times": {"this_property": ["Our DFT code, r²SCAN single point (12 atoms, 48 k-points): 15 s on 4 vCPUs (Intel Xeon Platinum 8488C).", "Our DFT code, HSE06 single point with band energies (12 atoms, 81 k-points, bands at 3 k-points): 5.0 min on 16 vCPUs (Intel Xeon).", "Our DFT code, r²SCAN single point with band energies (12 atoms, 81 k-points, bands at 4 k-points): 9 s on 4 vCPUs (AMD EPYC).", "Our DFT code, r²SCAN DFPT permittivity and Born charges with their ground state (12 atoms, 48 k-points): 2.6 min on 16 vCPUs (AMD EPYC).", "Our DFT code, r²SCAN DFPT Γ-point phonons with their ground state (12 atoms, 48 k-points): 41 min on 16 vCPUs (Intel Xeon).", "pydefect, finite-size charge corrections, 9 runs: 2 to 4 s each on 4 vCPUs, summing to 29 s.", "Its runs, timed or not, include those on the perfect crystal, and the semilocal search for the defect's structures."]}}